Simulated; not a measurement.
{"property": "capture of carriers at a defect's level", "host": "Hf₀.₅Zr₀.₅O₂ in hafnia's polar orthorhombic form, with Hf and Zr in alternate (001) planes", "formula": "HfZrO4", "space_group": "Pc", "defect": "Pt on a site of Hf", "symbol": "Pt_Hf", "level": "(-2/-3)", "method": "Every value is calculated by DFT, and not measured, in our plane-wave PAW DFT code. Each is under its method's name: the screened hybrid HSE06; DD-r²SCAN, which is r²SCAN with a share of 1/ε∞ = 0.205 of unscreened exact exchange; the middle-range hybrid HISS; or plain r²SCAN, whose gap is too narrow. The cell has 144 sites, on r²SCAN's lattice, with one mean-value k-point and smooth cutoffs centred on 510 eV (HSE06 and HISS) and 570 eV (DD-r²SCAN and r²SCAN). Each charge's start came from a search of many sites, shapes and spins in r²SCAN and HSE06. HSE06 relaxed those starts. To find two states that a downhill path joins, one charge's structure is then given the other charge and relaxed. Each method relaxed both states at those spins, and followed each along the line through the minima, with closed shells kept unpolarised. Lower electronic states were searched for at both minima's structures, and not at the other points. The points take a looser SCF tolerance than the default, which moved a test's energy by under 0.2 meV. Where the carrier leaves its orbital on the defect, the difference of the two curves is extended as a straight line. Levels have Kumagai and Oba's correction (Phys. Rev. B 89, 195205), and count from that method's own band edges. The ions beyond the cell are added, as a second vibration that a point charge displaces, to the relaxation energies, Huang–Rhys factors, light, barriers and cross-sections. Cross-sections follow Alkauskas, Yan and Van de Walle (Phys. Rev. B 90, 075202), on each method's anharmonic curves. All take HSE06's electron–phonon coupling with the bands within 26 meV of the edge, uncorrected for the cell's charge, and a point charge's Sommerfeld factor at HSE06's harmonic mean mass. That analysis is by our own code. There is no spin–orbit coupling, dispersion term, vibrational entropy or narrowing of the gap by vibrations.", "lab_check": {"result": "This kind missed most of the marks that were set before it was compared with measurements. Only its levels passed. The figures are HSE06's, mostly for Si, Ge and GaN, and no gate oxide or silicon nitride was checked.", "levels": "Passed in HSE06 and DD-r²SCAN, and missed in the other two. 55 of 57 were found, and missed by 0.13 eV on average (10% of the gap), and by up to 0.67. DD-r²SCAN's missed by 0.13, HISS's by 0.18 and r²SCAN's by 0.28. Differences within a host missed by 0.14 eV, which is 90% of their mean size, though those over 0.2 eV had the right sign in 93% of pairs. The only three in oxides (Ga₂O₃ and ZnO) were all about 0.4 eV too shallow (34 to 71% of their depth). HSE06's gaps of GaN and AlN are 8% too narrow, and the other hybrids' 5 to 16% too wide. Oxides' gaps may be further off.", "relaxation_energies": "Missed. 20 were too large by 0.17 eV on average (53% of the measured mean), as an offset and not a factor, and the other hybrids' were larger still. In GaN about 0.07 eV of that comes from how the measured ones are defined. Changes within a host were good to 28%, and those over 0.1 eV had the right sign in 96% of pairs. Ten phonon energies were 37% too low, largely as they leave out the ions beyond the cell.", "light": "Missed. All 16 energies were too low, by 0.45 eV on average (17%; DD-r²SCAN's missed by 12% and HISS's by 11%) and by up to 1.3 in ZnO, though changes over 0.2 eV within a host all had the right sign. Ten widths in GaN were within 11% on average, but their order was unreliable.", "cross_sections": "Missed badly. 30 of 44 got a value. The 16 that release under three times their relaxation energy were off by a median factor of 10, and by up to 10⁵. The other 14 were off by a median factor of about 6,000, and by up to 10¹⁰ or more, nearly all too low, as were all 7 at attractive centres.", "barriers": "Missed. The cross-sections' own had a value for only 11, which missed by 0.02 eV on average, or as much as their size. Of the 16 classical barriers on the curves, 8 were under 0.1 eV, and the rest were 0.12 to 2.3 eV. So a high barrier or a small cross-section here doesn't show that the real capture is slow."}, "known_error": "A random sample, of 69 levels of 25 defects, was repeated in HSE06 in a cell about twice as large, at one k-point. In gaps over 2 eV the levels moved by 0.3% of the gap on average, the relaxation energies by 1.5% of their mean and the barriers by 5% of theirs. In narrower gaps those were 1.3%, 7% and 27%, the last mostly in a few cases. Cross-sections typically moved under twofold, but at worst by over 10⁵ (in Ge). By the later, fuller set of those repeats, about one in nine distances between the minima, and one in seven Huang–Rhys factors, moved by 10% or more. Searching 26 crossings in all coordinates changed their barriers by about 20% of their mean, and lowered 5 by over 0.1 eV. In a small cell, VASP's HSE06 repeated 172 sums of the two relaxation energies to 0.3% of their mean in the wider gaps, and to 0.5% in the narrower. In one more it ended in another electronic state, and was 55% higher. A barrier that rests on an extended curve is rough. Searching 47 defects again, with three times the random moves, found a state that was over 0.1 eV lower at 5 of their 154 stable charges (3%), all in oxides.", "definitions": "Q is the mass-weighted distance along the straight line from the higher charge's minimum (x = 0) to the lower's (x = 1). A charge's relaxation energy is its energy at the other's structure above its own minimum. Its phonon energy is from the cell's curvature along Q about that minimum, and its Huang–Rhys factor counts the phonons in its relaxation. A barrier on the curves is the least classical energy at which the two states meet, with the carrier at its band's edge. Tunnelling or a crossing off the line can make a real activation energy far lower, and a repulsive centre's field adds to it. Marcus's is (released − λ)²/4λ, for the mean relaxation energy λ, where the two are within twofold. A capture is inverted if it releases more than the final charge's relaxation energy. Light's energies are vertical ones, between the level and that band's edge. They're given where they lie in the gap and both charges keep the carrier on the defect, and don't show that it glows. A width is at half height, for a Gaussian. It takes one vibration along the line for all those in the cell, and so is narrower than they would give wherever soft and stiff ones both take part. A cross-section is for direct capture by many phonons alone, into one final structure, and is the coefficient over √(3kT/m), with the density-of-states mass. It leaves out capture through excited or hydrogen-like states, other vibrations, Auger capture and light, so a real one can be far larger. The carrier is taken to be in its band, though many oxides trap holes by themselves. A host's atom between the sites, with an empty site beside it, has sometimes just swung aside by about 1 Å, with its bonds whole. A small v is a vacancy.", "notes_with_values_in_HSE06_unless_they_name_another_method": ["In this host HSE06 traps a hole with no defect, about 0.35 eV from its band's edge. So a defect binds one only by as much as its level is deeper than that.", "Some of these results are doubtful; see the notes after them."], "band_gap_eV": {"HSE06": 5.62, "DD-r²SCAN": 6.33, "HISS": 6.49, "r²SCAN": 4.47}, "level_above_valence_band_eV": {"HSE06": 4.14, "DD-r²SCAN": 4.42, "HISS": 4.83, "r²SCAN": 3.24}, "distance_between_the_minima_u½Å": {"HSE06": 3.84, "DD-r²SCAN": 3.92, "HISS": 3.88, "r²SCAN": 4.06}, "longest_move_of_an_atom_Å": {"HSE06": 0.52, "DD-r²SCAN": 0.53, "HISS": 0.52, "r²SCAN": 0.55}, "part_of_each_relaxation_energy_from_ions_beyond_the_cell_eV": 0.29, "states": [{"charge": -2, "net_spin_μB": 0, "structure_in_HSE06": "One Pt lies between the sites, with 4 O at 1.96 to 2.08 Å and 1 Zr at 2.74 Å. A 7-fold site of Hf is empty, 1.24 Å from the Pt. Of the host's other atoms, these have drawn together: Zr–O from 3.23 to 2.57 Å.", "relaxation_energy_eV": {"HSE06": 1.78, "DD-r²SCAN": 1.82, "HISS": 1.92, "r²SCAN": 1.62}, "phonon_energy_meV": {"HSE06": 39, "DD-r²SCAN": 39, "HISS": 41, "r²SCAN": 37}, "Huang_Rhys_factor": {"HSE06": 41.0, "DD-r²SCAN": 42.0, "HISS": 44.0, "r²SCAN": 40.0}}, {"charge": -3, "net_spin_μB": 1, "structure_in_HSE06": "One Pt lies between the sites, with 3 O at 2.00 to 2.25 Å, 1 Zr at 2.77 Å and 1 Hf at 2.94 Å. A 7-fold site of Hf is empty, 1.16 Å from the Pt.", "relaxation_energy_eV": {"HSE06": 1.69, "DD-r²SCAN": 1.78, "HISS": 1.89, "r²SCAN": 1.52}, "phonon_energy_meV": {"HSE06": 27, "DD-r²SCAN": 27, "HISS": 28, "r²SCAN": 24}, "Huang_Rhys_factor": {"HSE06": 56.0, "DD-r²SCAN": 59.0, "HISS": 61.0, "r²SCAN": 54.0}}], "electron_capture": {"reaction": "Pt_Hf(-2) + e⁻ → Pt_Hf(-3)", "centre": "repulsive", "energy_released_eV": {"HSE06": 1.48, "DD-r²SCAN": 1.92, "HISS": 1.67, "r²SCAN": 1.22}, "barrier_rests_on_an_extended_curve_in": "DD-r²SCAN and r²SCAN", "barrier_on_the_curves_eV": {"HSE06": 0.01, "DD-r²SCAN": 0.0, "HISS": 0.01, "r²SCAN": 0.03}, "Marcus's_barrier_eV": {"HSE06": 0.01, "DD-r²SCAN": 0.0, "HISS": 0.01, "r²SCAN": 0.02}, "emitted_light_eV": {"DD-r²SCAN": 0.13}, "absorbed_light_that_frees_the_carrier_eV": {"HSE06": 3.26, "DD-r²SCAN": 3.73, "HISS": 3.59, "r²SCAN": 2.84}, "doubts_on_the_cross_section": "The coupling along the line is very weak, as it is where symmetry forbids it, so other vibrations, or a band just past the edge, may carry the capture.", "direct_multiphonon_cross_section_at_300_K_cm²": {"HSE06": 1.3e-19, "DD-r²SCAN": 1.8e-19, "HISS": 1.3e-19, "r²SCAN": 8.5e-20}, "its_range_among_the_hybrids_in_decades": 0.1, "in_HSE06": {"coupling_eV_per_u½Å": 0.0035, "coupling_taken_at": "Pt_Hf(-3)", "Sommerfeld_factor_at_300_K": 0.0004, "coefficient_at_300_K_cm³_per_s": 1.2e-12, "cross_section_cm²": {"150 K": 1.3e-20, "450 K": 3.6e-19}, "its_activation_energy_near_300_K_eV": 0.07}}, "hole_capture": {"reaction": "Pt_Hf(-3) + h⁺ → Pt_Hf(-2)", "centre": "attractive", "energy_released_eV": {"HSE06": 4.14, "DD-r²SCAN": 4.42, "HISS": 4.83, "r²SCAN": 3.24}, "Marcus's_barrier_eV": {"HSE06": 0.84, "DD-r²SCAN": 0.95, "HISS": 1.12, "r²SCAN": 0.45}, "emitted_light_eV": {"HSE06": 2.36, "DD-r²SCAN": 2.6, "HISS": 2.91, "r²SCAN": 1.62}, "its_width_at_0_K_eV": {"HSE06": 0.53, "DD-r²SCAN": 0.53, "HISS": 0.55, "r²SCAN": 0.49}, "absorbed_light_that_frees_the_carrier_eV": {"DD-r²SCAN": 6.2}, "doubts_on_the_cross_section": "An attractive centre often captures much faster through its hydrogen-like states.", "direct_multiphonon_cross_section_at_300_K_cm²": {"HSE06": "under 1e-24", "DD-r²SCAN": "under 1e-24", "HISS": "under 1e-24", "r²SCAN": 8.2e-20}, "in_HSE06": {"coupling_eV_per_u½Å": 0.028, "coupling_taken_at": "Pt_Hf(-2)", "Sommerfeld_factor_at_300_K": 27.0}}, "agreement_between_methods": {"the_level_lies": {"in the gap's upper half": "HSE06, DD-r²SCAN, HISS and r²SCAN"}, "the_lower_barrier_on_the_curves_is": {"the electron's": "HSE06, DD-r²SCAN, HISS and r²SCAN"}, "the_electron's_capture_is": {"not inverted": "HSE06, HISS and r²SCAN", "inverted": "DD-r²SCAN"}, "the_hole's_capture_is": {"inverted": "HSE06, DD-r²SCAN, HISS and r²SCAN"}, "range_of_λ_among_the_hybrids_as_percent_of_its_mean": 9}, "atoms_in_HSE06": {"orbital_that_takes_the_carrier": "By Löwdin's projections at x = 0.4 and one k-point, which can make like atoms differ, it has 51% on Pt1 (mostly d), 12% on O3 (mostly p) and 10% on O4 (mostly p), and 1% on the half of the atoms that is furthest from the defect.", "bonds_and_near_distances_that_change_most_Å_from_-2_to_-3": ["O4–Pt1 2.082 → 2.639", "Pt1–O3 2.062 → 2.254", "Zr4–O1 2.569 → 2.441", "Zr2–O3 2.188 → 2.065", "Zr3–O4 2.163 → 2.049", "O10–Hf1 2.201 → 2.297"], "columns": "atom | place at x = 0, in Å from the defect's middle | move to x = 1, in Å | moments at x = 0 and 1, in μB | Bader charges likewise", "nearest_atoms": ["Pt1 | -0.09 0.57 0.21 | 0.03 -0.06 -0.05 | 0.00 0.65 | 0.89 0.47", "O1 | -1.11 0.95 -1.41 | -0.04 -0.05 -0.05 | 0.00 0.01 | -1.23 -1.25", "O2 | 0.64 0.40 2.06 | -0.05 -0.04 0.02 | 0.00 0.01 | -1.22 -1.24", "O3 | 1.67 0.48 -0.86 | 0.17 0.05 -0.19 | 0.00 0.13 | -1.25 -1.27", "O4 | -1.80 0.96 1.33 | -0.30 0.21 0.37 | 0.00 0.09 | -1.28 -1.35", "O5 | -1.44 -1.69 1.11 | -0.02 0.07 0.00 | 0.00 0.01 | -1.32 -1.33", "O6 | 1.29 -2.12 -1.58 | 0.02 0.01 -0.01 | 0.00 0.00 | -1.34 -1.35", "O7 | 1.41 -2.04 1.16 | -0.01 0.01 -0.02 | 0.00 0.00 | -1.33 -1.34", "O8 | -1.67 -1.78 -1.59 | 0.00 -0.01 0.00 | 0.00 0.00 | -1.32 -1.32", "Zr1 | -0.23 2.21 2.41 | -0.05 -0.05 -0.03 | 0.00 0.02 | 2.67 2.66", "Hf1 | -2.57 2.16 -0.29 | 0.06 -0.06 0.09 | 0.00 0.02 | 2.76 2.74", "Zr2 | 2.28 -0.59 -2.67 | 0.05 0.00 -0.05 | 0.00 0.01 | 2.75 2.74", "Zr3 | -2.87 -0.67 2.28 | -0.03 0.05 0.03 | 0.00 0.01 | 2.73 2.72", "Zr4 | -2.81 -0.51 -2.68 | 0.02 0.03 0.04 | 0.00 0.00 | 2.74 2.74", "O9 | -4.58 0.44 1.59 | -0.11 -0.04 0.05 | 0.00 0.00 | -1.38 -1.37", "O10 | -4.14 3.13 -1.48 | 0.02 -0.03 0.00 | 0.00 0.00 | -1.39 -1.39"]}, "curves_in_HSE06": {"columns": "x | Q in u½Å | the cell's energy in eV above its own minimum, of Pt_Hf(-2) | of Pt_Hf(-3). Brackets mark a point that the curve leaves out, as one charge's electrons are changing their state there or before it, and a dash one that wasn't obtained.", "points": ["-0.75 | -2.87 | 2.655 | –", "-0.59 | -2.26 | 1.448 | –", "-0.42 | -1.61 | 0.643 | –", "-0.25 | -0.97 | 0.205 | (1.962)", "0.00 | 0.00 | 0.000 | 1.403", "0.20 | 0.77 | 0.094 | 0.894", "0.40 | 1.54 | 0.332 | 0.491", "0.60 | 2.30 | 0.663 | 0.212", "0.80 | 3.07 | 1.057 | 0.052", "1.00 | 3.84 | 1.492 | 0.000", "1.33 | 5.10 | 2.278 | 0.131", "1.71 | 6.55 | 3.312 | 0.597", "2.08 | 7.99 | 4.543 | 1.411", "2.46 | 9.44 | 6.056 | 2.615"]}, "repeats": {"HSE06_in_96_sites_at_one_k_point": {"level_above_valence_band_eV": 4.17, "distance_u½Å": 3.64, "relaxation_energies_eV": [1.77, 1.67], "barriers_eV": {"electron": 0.01, "hole": 1.66}, "sum_of_that_cell's_own_two_relaxation_energies_at_those_structures_eV": {"HSE06 in our DFT code": 2.781, "HSE06 in VASP 6.6.1, at 600 eV": 2.771}}}, "host_crystal": {"primitive_cell_Å": ["0.0000 5.0511 0.0000", "-0.0077 0.0000 5.0781", "5.2654 0.0000 -0.0080"], "supercell_matrix": [[-2, 1, -1], [1, -2, -1], [-1, -2, 1]], "nearest_image_Å": 12.5, "means_over_directions_in_r²SCAN": {"optical_permittivity": 4.88, "static_permittivity": 23.6, "mean_longitudinal_optical_phonon_meV": 83}, "masses_of_one_band_and_valley_in_HSE06": {"electron": {"density_of_states": 1.8, "harmonic_mean": 1.8}, "hole": {"density_of_states": 2.5, "harmonic_mean": 1.7}}}, "notes_on_the_results": {"notes_with_values_in_HSE06_unless_they_name_another_method": ["This Pt_Hf(-2) lies 0.38 eV above the lowest that was found at that charge, and so is metastable. The level between the two charges' lowest states is at 4.52 eV from the valence band's edge.", "In Pt_Hf(-2), Pt has left its site.", "In Pt_Hf(-3), Pt has left its site.", "Pt_Hf(-3) is never the lowest charge (a negative U), by at least 0.39 eV: -2 and -4 are equal at 4.13 eV from the valence band's edge.", "In r²SCAN the curves leave out one or more points at or between the minima, from where the energy or slope breaks from their trend, so barriers beyond that are less sure."]}, "run_times": ["HSE06 relaxation and search for lower electronic states in our DFT code, 4 runs (144 atoms): 29 to 34 s each on one H200.", "HSE06 in our DFT code: both charges' relaxations, the points of both curves, and the searches for lower electronic states, 2 runs (96 to 144 atoms): 136 to 236 s each on one H200.", "HSE06 relaxation of the perfect supercell, and band edges in the primitive cell, in our DFT code, 2 runs (96 to 144 atoms): 12 to 24 s each on one H200.", "HSE06 electron–phonon couplings with the band edges in our DFT code (144 atoms): 130 s on one H200.", "DD-r²SCAN in our DFT code: both charges' relaxations, the points of both curves, and the searches for lower electronic states (144 atoms): 298 s on one H200.", "DD-r²SCAN relaxation of the perfect supercell, and band edges in the primitive cell, in our DFT code (144 atoms): 31 s on one H200.", "HISS in our DFT code: both charges' relaxations, the points of both curves, and the searches for lower electronic states (144 atoms): 273 s on one H200.", "HISS relaxation of the perfect supercell, and band edges in the primitive cell, in our DFT code (144 atoms): 34 s on one H200.", "r²SCAN in our DFT code: both charges' relaxations, the points of both curves, and the searches for lower electronic states (144 atoms): 810 s on 32 vCPUs (AMD EPYC).", "r²SCAN relaxation of the perfect supercell, and band edges in the primitive cell, in our DFT code (144 atoms): 30 s on 32 vCPUs (AMD EPYC)."]}